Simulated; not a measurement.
{"formula": "SrO2", "space_group": "C2/c", "property": "phonon spectrum", "method": {"name": "harmonic phonons by finite displacements in r²SCAN", "program": "The DFT code for the forces and phonopy 4.13 for the interpolation, with our own scripts for the force constants and sums", "known_error": "In our tests of r²SCAN on insulators without moments, the highest optical frequency at Γ, without any longitudinal shift, was typically 1.3% from the measured one (91 crystals) and the entropy at 298 K 1.2% (62), with nine in ten within about 6 and 4%, but one soft polar mode was 30% too low."}, "notes": ["The force constants are from frozen waves at 12 distinct wavevectors, on a superlattice that is at least 13 Å across.", "The LO–TO splitting is from Born charges and ε∞ found by perturbation theory with r²SCAN.", "The sums over the modes are given whether or not the crystal survives to each temperature, and leave out anharmonicity and thermal expansion.", "An instability between the calculated wavevectors could be missed, as could a weak one to a uniform strain.", "The Debye temperature is that of a Debye spectrum with the same mean frequency, and can lie far from the usual one, which rests on the sound waves.", "The dispersion's lines are in the reciprocal axes of the conventional cell, and run from Γ up to the wave that doubles the primitive cell. A point with * is interpolated, which is least sure for the lowest branches, and can make a real mode imaginary. At ζ = 0 the longitudinal modes have their shift for that direction.", "Wavevectors q are in the reciprocal axes of the conventional cell.", "The remaining notes are on the crystal's structure and ground state.", "The gap in r²SCAN is typically 20 to 30% too narrow, by our tests."], "structure": {"cell": {"a": 7.241, "b": 3.811, "c": 7.443, "beta": 118.89}, "sites": [["Sr", "4e", 0, 0.1621, 0.25], ["O", "8f", 0.2347, 0.1639, 0.082]], "relaxed_in": "r²SCAN", "starting_structure": "a calculated one from the Open Quantum Materials Database"}, "values": {"has_imaginary_modes": false, "highest_frequency_cm-1": 887, "optical_frequencies_at_gamma_cm-1": [107, 109, 191, 206, 225, 233, 246, 257, 268, 271, 313, 321, 334, 870, 887], "frequencies_at_zone_boundary_cm-1": {"q = (0, 0, 1/2)": [54, 54, 86, 86, 135, 135, 228, 228, 235, 235, 261, 261, 318, 318, 368, 368, 878, 878], "q = (1, 0, 0)": [84, 93, 111, 115, 169, 192, 193, 208, 238, 250, 255, 275, 282, 301, 322, 364, 872, 885], "q = (1, 0, 1/2)": [84, 84, 135, 135, 167, 167, 203, 203, 234, 234, 257, 257, 311, 311, 340, 340, 878, 878], "q = (1/2, 1/2, 0)": [85, 104, 118, 125, 179, 192, 198, 211, 237, 238, 255, 259, 301, 311, 313, 327, 878, 878], "q = (1/2, 1/2, 1/2)": [102, 103, 114, 126, 164, 183, 197, 213, 223, 251, 253, 261, 287, 301, 311, 354, 878, 879]}, "dispersion_cm-1": {"(ζ, 0, 0)": {"ζ = 0": [0, 0, 0, 107, 109, 191, 207, 225, 246, 250, 257, 268, 313, 321, 334, 411, 870, 887], "ζ = 1/4*": [31, 34, 71, 107, 116, 185, 205, 220, 234, 251, 262, 267, 315, 318, 330, 406, 870, 887], "ζ = 1/2*": [63, 63, 102, 127, 142, 172, 201, 206, 231, 245, 251, 275, 311, 312, 323, 392, 871, 886], "ζ = 3/4*": [78, 91, 111, 117, 166, 185, 197, 206, 231, 243, 251, 277, 294, 304, 323, 374, 872, 885], "ζ = 1": [84, 93, 111, 115, 169, 192, 193, 208, 238, 250, 255, 275, 282, 301, 322, 364, 872, 885]}, "(0, ζ, 0)": {"ζ = 0": [0, 0, 0, 107, 109, 191, 206, 233, 246, 256, 268, 271, 304, 313, 321, 408, 870, 887], "ζ = 1/4*": [53, 58, 93, 113, 142, 183, 205, 225, 234, 238, 256, 276, 297, 311, 315, 391, 872, 885], "ζ = 1/2*": [101, 106, 137, 150, 152, 161, 209, 210, 215, 246, 260, 271, 282, 306, 306, 356, 877, 880], "ζ = 3/4*": [91, 106, 115, 160, 161, 193, 199, 208, 215, 229, 262, 282, 282, 303, 315, 348, 874, 883], "ζ = 1": [84, 93, 111, 115, 169, 192, 193, 208, 238, 250, 255, 275, 282, 301, 322, 364, 872, 885]}, "(0, 0, ζ)": {"ζ = 0": [0, 0, 0, 107, 109, 191, 225, 232, 240, 246, 257, 268, 313, 321, 334, 387, 870, 887], "ζ = 1/8*": [16, 20, 33, 106, 107, 188, 225, 231, 240, 241, 258, 267, 313, 321, 338, 386, 870, 887], "ζ = 1/4*": [32, 38, 63, 102, 104, 177, 227, 230, 235, 240, 260, 265, 314, 321, 348, 382, 872, 885], "ζ = 3/8*": [46, 51, 80, 94, 113, 159, 228, 229, 232, 238, 260, 262, 316, 320, 359, 376, 875, 882], "ζ = 1/2": [54, 54, 86, 86, 135, 135, 228, 228, 235, 235, 261, 261, 318, 318, 368, 368, 878, 878]}}, "density_of_states": {"bin_width_cm-1": 50, "percent_of_modes": [1, 9, 14, 11, 20, 14, 16, 4, 0, 0, 0, 0, 0, 0, 0, 0, 0, 11]}, "mean_frequency_cm-1": 288, "mean_frequency_by_element_cm-1": {"Sr": 146, "O": 359}, "debye_temperature_of_the_mean_frequency_K": 553, "widest_gap_cm-1": 456, "branch_groups": [{"branches": 16, "range_cm-1": [0, 414], "kinetic_energy_percent": {"O": 63, "Sr": 37}}, {"branches": 2, "range_cm-1": [870, 887], "kinetic_energy_percent": {"O": 100}}], "zero_point_energy_meV_per_atom": 53.6, "vibrational_free_energy_meV_per_atom": {"50 K": 53, "100 K": 51, "200 K": 39, "298 K": 17, "600 K": -87, "1000 K": -283}, "vibrational_entropy_J_per_K_mol_atoms": {"50 K": 1.7, "100 K": 6.8, "200 K": 17.1, "298 K": 24.9, "600 K": 40.5, "1000 K": 52.8}, "isochoric_heat_capacity_J_per_K_mol_atoms": {"50 K": 4.0, "100 K": 11.1, "200 K": 18.1, "298 K": 20.8, "600 K": 23.6, "1000 K": 24.4}, "isochoric_specific_heat_at_298_K_J_per_g_K": 0.522, "mean_on_site_force_constant_N_per_m": {"Sr": 132, "O": 176}, "rms_displacement_along_one_axis_at_298_K_Å": {"Sr": 0.086, "O": 0.103}, "rms_displacement_along_one_axis_at_0_K_Å": {"Sr": 0.04, "O": 0.064}, "rms_displacement_by_axis_at_298_K_Å": {"Sr": {"a": 0.085, "b": 0.088, "c": 0.085}, "O": {"a": 0.105, "b": 0.108, "c": 0.092}}}, "measured": ["Measured on SrO2 (I4/mmm): heat capacity 69 J/(mol K) (298 K).", "Measured on SrO2 (I4/mmm): heat capacity 23 J/(K·mol of atoms) (298.15 K).", "Measured on SrO2 (I4/mmm): heat capacity 16.5 cal/(mol K) (298.15 K).", "Measured on SrO2 (I4/mmm): highest zone-centre phonon 865 cm⁻¹ (powder, Raman).", "Measured on SrO2 (I4/mmm): standard entropy 59 J/(mol K) (298 K).", "Measured on SrO2 (I4/mmm): standard entropy 13 cal/(mol K) (single crystal, 298 K)."], "ground_state": {"method": "r²SCAN", "program": "dft", "energy_above_hull_meV_per_atom": 6, "magnetic_order": "none"}, "notes_on_the_results": {"notes": ["The optical frequencies at Γ are without the shift of the longitudinal modes, which takes none above the highest.", "The zone's boundary is listed only where a wave doubles the cell. The softest mode there has 76% of its kinetic energy on Sr and 24% on O.", "The remaining notes are on the crystal's structure and ground state.", "The crystal lies 6 meV per atom above another structure of this formula, one from OQMD in space group C2/c too but with its atoms arranged differently."]}, "run_times": {"this_property": ["r²SCAN single point, 54 runs: from 8 s (6 atoms, 120 k-points) to 20 s (18 atoms, 40 k-points) on 4 vCPUs (AMD EPYC), summing to 13 min.", "r²SCAN single point, 33 runs (36 atoms, 20 k-points): 12 to 19 s each on 16 vCPUs (AMD EPYC), summing to 7.7 min.", "r²SCAN DFPT permittivity and Born charges with their ground state (6 atoms, 108 k-points, further k-points of its own for the field's response): 8 s on 16 vCPUs (AMD EPYC).", "phonopy, phonon spectrum and thermal properties from given force constants (6 atoms): 2 s on 4 vCPUs (Intel Xeon).", "phonopy, phonon density of states from given force constants (6 atoms): 2 s on 4 vCPUs (Intel Xeon).", "phonopy, phonon dispersion from given force constants (6 atoms): 1 s on 4 vCPUs (Intel Xeon).", "Together these used 3.0 vCPU-hours."]}}